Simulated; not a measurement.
{"formula": "Ni2Ge", "space_group": "Pnma", "property": "lattice thermal conductivity", "of": {"temperature_K": 300}, "method": {"name": "the phonons' Boltzmann equation with three-phonon, four-phonon and isotope scattering but none by electrons, and wave-like tunnelling between branches, on forces from r²SCAN", "program": "The DFT code, phono3py 4.13 and FourPhonon 1.3, with our own scripts for the force constants", "known_error": "In our test on six metals, against the lattice's part in published calculations that have the electrons' scattering, three came within 15% and three were about 2 to 4 times too high, and four carbides and nitrides that we checked for their high values were 4 to 9 times too high."}, "notes": ["The conductivity is a mean over directions, for the perfect lattice as it is at 0 K, whether or not that survives to this temperature.", "The force constants were fitted to the forces in 118 randomly displaced supercells, without the long-range forces of Born charges, which need a gap.", "In r²SCAN the crystal has no gap, or one of under 0.1 eV. Heat that electrons carry, which is most of a good metal's, is left out, and so is their scattering of phonons. In our test, InAs, InSb and black phosphorus, whose calculated gaps are under 0.1 eV, came within 13% of their measured conductivities. Cu, TiC and θ-TaN came within 15% of the lattice's part in published calculations that have that scattering, but W was 4 times as high. Al was about 2 to 3.5 times as high as published even without it. TiN, HfN, TaC and NbC, which were checked for their high values, were 4 to 9 times as high as published lattice parts.", "The strongest bonds set the cubic forces' share, which says little of a loosely held atom.", "The carriers' medians are weighted by the heat that each mode carries, and that of the free path needn't be the product of the other two. These medians follow whichever modes still carry the heat, so more scattering can raise them.", "Branches are counted from the lowest at each wavevector.", "The phonons' mesh has 693 wavevectors, and a listed mode's share of the heat is that of all its equivalent wavevectors together. The modes nearest Γ also stand for the longer waves that the mesh misses, so their shares, and those of the lowest frequencies, depend on the mesh.", "Tunnelling between branches is in the conductivity, and is left out of the shares of the heat and of the medians.", "The grains' walls are taken to scatter every phonon. The values by axis within one grain have the bulk crystal's tunnelling.", "An element's sites are numbered in the order in which the structure lists them.", "The heat capacity and the diffusivity too are the vibrations' alone.", "The supercells' electrons are smeared by 0.2 eV, which weakens any anomaly that comes from the Fermi surface.", "Wavevectors q are in the reciprocal axes of the conventional cell."], "structure": {"cell": {"a": 5.096, "b": 3.788, "c": 7.183}, "sites": [["Ni", "4c", 0.0437, 0.25, 0.2072], ["Ni", "4c", 0.171, 0.25, 0.5604], ["Ge", "4c", 0.2124, 0.25, 0.8867]], "relaxed_in": "r²SCAN", "starting_structure": "a calculated one from the Materials Project"}, "values": {"conductivity_W_per_m_K": 2.5, "conductivity_by_axis_W_per_m_K": {"a": 2.1, "b": 2.8, "c": 2.6}, "isotopically_pure_conductivity_W_per_m_K": 2.5, "conductivity_in_100_nm_grains_W_per_m_K": 2.2, "conductivity_by_axis_within_one_100_nm_grain_W_per_m_K": {"a": 1.8, "b": 2.4, "c": 2.2}, "frequency_below_which_heat_is_carried_in_100_nm_grains_cm-1": {"50%": 81, "90%": 191}, "percent_of_heat_by_the_lowest_three_branches_in_100_nm_grains": 52, "lattice_thermal_diffusivity_mm2_per_s": 0.75, "isochoric_heat_capacity_MJ_per_m3_K": 3.34, "heat_carriers": {"median_free_path_nm": 5.3, "median_speed_km_per_s": 2.1, "median_lifetime_ps": 2.3, "percent_of_heat_capacity_that_carries_half_the_heat": 1.6}, "frequency_below_which_heat_is_carried_cm-1": {"50%": 66, "90%": 185}, "percent_of_heat_by_frequency_cm-1": {"0 to 25": 10, "25 to 50": 26, "50 to 75": 19, "75 to 100": 14, "100 to 125": 9, "125 to 150": 5, "150 to 175": 6, "175 to 200": 6, "200 to 225": 3, "over 225": 3}, "percent_of_heat_by_branch": {"1": 16, "2": 17, "3": 26, "4": 4, "5": 6, "6": 3, "7 to 36": 27}, "modes_that_carry_the_most_heat": [{"branch": 3, "at": "q = (0, 1/11, 0)", "equivalent_wavevectors": 2, "frequency_cm-1": 46, "speed_km_per_s": 5.5, "lifetime_ps": 16, "percent_of_heat": 4.0}, {"branch": 3, "at": "q = (0, 0, 1/7)", "equivalent_wavevectors": 2, "frequency_cm-1": 38, "speed_km_per_s": 5.6, "lifetime_ps": 18, "percent_of_heat": 3.6}, {"branch": 3, "at": "q = (0, 1/11, 1/7)", "equivalent_wavevectors": 4, "frequency_cm-1": 57, "speed_km_per_s": 5.3, "lifetime_ps": 9.1, "percent_of_heat": 3.3}, {"branch": 3, "at": "q = (1/9, 0, 0)", "equivalent_wavevectors": 2, "frequency_cm-1": 34, "speed_km_per_s": 4.4, "lifetime_ps": 21, "percent_of_heat": 3.1}, {"branch": 3, "at": "q = (1/9, 0, 1/7)", "equivalent_wavevectors": 4, "frequency_cm-1": 49, "speed_km_per_s": 4.8, "lifetime_ps": 9.9, "percent_of_heat": 2.8}, {"branch": 3, "at": "q = (1/9, 1/11, 1/7)", "equivalent_wavevectors": 8, "frequency_cm-1": 66, "speed_km_per_s": 4.8, "lifetime_ps": 4.9, "percent_of_heat": 2.6}, {"branch": 3, "at": "q = (1/9, 1/11, 0)", "equivalent_wavevectors": 4, "frequency_cm-1": 57, "speed_km_per_s": 5.1, "lifetime_ps": 6.0, "percent_of_heat": 2.0}, {"branch": 1, "at": "q = (0, 0, 1/7)", "equivalent_wavevectors": 2, "frequency_cm-1": 15, "speed_km_per_s": 2.2, "lifetime_ps": 38, "percent_of_heat": 1.2}], "heat_capacity_weighted_anharmonic_linewidth_percent_of_frequency": 3.4, "cubic_forces_at_classical_thermal_displacements_percent_of_harmonic": 21, "four_phonon_percent_of_heat_carrying_phonons_scattering": 11, "tunnelling_percent_of_conductivity": 15}, "ground_state": {"method": "r²SCAN", "program": "dft", "energy_above_hull_meV_per_atom": 3, "magnetic_order": "none"}, "notes_on_the_results": {"notes": ["The conductivity would be 11% higher without four-phonon scattering, and unchanged in the relaxation-time approximation.", "Our own correction for the longest sound waves, which phono3py's mesh samples poorly, gives 11% of the conductivity.", "Tunnelling isn't calculated again for the mean values without four-phonon scattering, with one isotope of each element and in grains, but is held at 0.37 W/(m K).", "By the fitted force constants, the lowest optical mode at Γ is 82 cm⁻¹, moving the atoms mostly along b, with 65% of its kinetic energy on Ni (40% on Ni2 and 25% on Ni1) and 35% on Ge; and the lowest mode of the waves that double the cell, at q = (0, 0, 1/2), is 51 cm⁻¹, moving the atoms mostly along a, with 63% of its kinetic energy on Ni (33% on Ni2 and 29% on Ni1) and 37% on Ge.", "A separate calculation of its harmonic spectrum, by frozen waves, found no imaginary mode at its own wavevectors."]}, "run_times": {"this_property": ["Drawing of randomly displaced supercells: 2 s on 4 vCPUs (AMD EPYC).", "r²SCAN single point, 122 runs: from 20 s (36 atoms, 36 k-points) to 1.9 min (60 atoms, 42 k-points) on 16 vCPUs (AMD EPYC), summing to 99 min.", "phono3py and FourPhonon, phonon Boltzmann transport with three-phonon scattering and randomly sampled four-phonon processes, after a fit of force constants to given forces (12 atoms, 693 three-phonon q-points): 3.0 min on 16 vCPUs (AMD EPYC).", "Together these used 27 vCPU-hours."]}}